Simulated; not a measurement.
{"series": "Scattering at the faces of CoSi (B20), flat and bare", "what_changes": "the face", "about": "These values are gathered from the members' own records, and the series may have further members that aren't given here. A pair of members is compared in the methods that have both. The methods disagree on it if two put it in opposite orders, each by more than any stated margin, and it's otherwise too close to tell if one is within that margin. Signs are counted likewise. A percentage is null where the mean size is within the margin. Agreement between methods doesn't show that they're right.", "quantities": [{"quantity": "drift_lost", "methods_and_checks": ["Plane-wave PAW DFT in the DFT code gave the probabilities with which the face reflects each Bloch state at the Fermi level of a half-infinite crystal into each other one. Boltzmann's equation then gave what that costs a current along the face, with the crystal's own band velocities and one mean free path for all states. Nothing is fitted. Each face is flat, and was relaxed in r²SCAN in its smallest repeat. All methods share those structures. Faces and their endings were chosen by their geometry, and not by their energies. drift_lost is 0 for a face that keeps every electron's velocity along it, and 1 for a diffuse one, and it passes 1 where electrons are turned back. One minus it is the specularity that gives a thick film the same resistivity under Fuchs' boundary condition on this crystal's own Fermi surface. That isn't the one that the free-electron formula would fit, nor the share that keeps its wavevector. The added resistivity times the thickness is for one such face on a film that is much thicker than the mean free path, and doesn't depend on that path. Both are means over the current's directions in the face, unless one is named. A point defect's cross-section is the rise in drift_lost over the flat bare face's, times the area for each defect. The atoms are frozen. Left out are roughness on scales beyond the cell, any conduction by surface states or by a covering layer itself, collisions while an electron lingers at the face, and a thin film's own quantised bands. This method missed its lab check. The main method differed from 14 measured rises in resistivity of thin single-crystal films, of 6 elemental metals, by a factor of 1.8 on average (all too low), with a guessed roughness or cover and the other face diffuse. In the one magnet it was over fourfold too low. It differed from 12 measured effects of covering or roughening a face by a factor of 2.0 on average, and on differences between one metal's covers did hardly better than predicting none. Nearly all of those measurements are from one laboratory. No compound has a firm check. Earlier calculations of scattering at faces missed too. For adsorbates in eight small cells, a cutoff of 570 eV, a thicker slab and a denser self-consistent mesh each moved drift_lost by at most 1.5%, four times the summed k-points by at most 3% (but one bare face's by 7%), and a deeper and finer relaxation by at most 6%. Cells 1.5 times as wide moved it by at most 3% for four rough faces and by +13% for an oxidised one, and raised four lone adsorbates' cross-sections by 0 to 23%. A smearing of 0.2 eV can itself change a face's reflections. Quantum wave packets, in tight-binding models fitted to DFT, were run on wide unrelaxed films 4 to 10 nm thick, with a lifetime of 15 fs. Their rise over the bulk's resistivity was the following multiple of this model's for the same finite film: 1.07 to 1.4 for rough Cu(111) and Cu(100), 1.4 to 1.6 for rough Rh(111), 1.6 to 2.4 for rough Mo(100), 0.8 to 0.9 for flat Cu(111), 1.2 to 1.3 for flat Rh(111), and 1.6 to 1.9 for flat Mo(100). On flat Cu(100) they gave a rise of 2 to 4%, where this model gives under 0.5%."], "members": [{"member": "CoSi(100), ending in Co and Si that lies 0.87 Å above the next layer, of Co and Si", "note": "This chiral structure can have topological surface states, whose own conduction is left out, so its thin films may be far less resistive than these values suggest. Its values are averaged over the thermal window at 300 K, and aren't the Fermi level's alone. With one lifetime in place of one path, its drift_lost in r²SCAN is 0.17.", "r²SCAN": 0.147, "PBEsol": 0.166, "LAK": 0.151}, {"member": "CoSi(100), ending in Co and Si that lies 1.32 Å above the next layer, of Co and Si", "note": "This chiral structure can have topological surface states, whose own conduction is left out, so its thin films may be far less resistive than these values suggest. Its values are averaged over the thermal window at 300 K, and aren't the Fermi level's alone. With one lifetime in place of one path, its drift_lost in r²SCAN is 0.21.", "r²SCAN": 0.162, "PBEsol": 0.185, "LAK": 0.167}, {"member": "CoSi(110), ending in Si that lies 0.39 Å above the next layer, of Si", "note": "This chiral structure can have topological surface states, whose own conduction is left out, so its thin films may be far less resistive than these values suggest. Its values are averaged over the thermal window at 300 K, and aren't the Fermi level's alone. With one lifetime in place of one path, its drift_lost in r²SCAN is 0.13.", "r²SCAN": 0.134, "PBEsol": 0.147, "LAK": 0.133}, {"member": "CoSi(110), ending in Si that lies 0.58 Å above the next layer, of Co and Si", "note": "This chiral structure can have topological surface states, whose own conduction is left out, so its thin films may be far less resistive than these values suggest. Its values are averaged over the thermal window at 300 K, and aren't the Fermi level's alone. With one lifetime in place of one path, its drift_lost in r²SCAN is 0.14.", "r²SCAN": 0.137, "PBEsol": 0.151, "LAK": 0.14}, {"member": "CoSi(111), ending in Co that lies 0.71 Å above the next layer, of Si", "note": "This chiral structure can have topological surface states, whose own conduction is left out, so its thin films may be far less resistive than these values suggest. Its values are averaged over the thermal window at 300 K, and aren't the Fermi level's alone. With one lifetime in place of one path, its drift_lost in r²SCAN is 0.23. Its own record has a further doubt.", "r²SCAN": 0.441, "PBEsol": 0.498, "LAK": 0.431}, {"member": "CoSi(111), ending in Si that lies 0.24 Å above the next layer, of Co", "note": "This chiral structure can have topological surface states, whose own conduction is left out, so its thin films may be far less resistive than these values suggest. Its values are averaged over the thermal window at 300 K, and aren't the Fermi level's alone. With one lifetime in place of one path, its drift_lost in r²SCAN is 0.28. Its own record has a further doubt.", "r²SCAN": 0.49, "PBEsol": 0.536, "LAK": 0.457}, {"member": "CoSi(201), ending in Si that lies 0.18 Å above the next layer, of Co"}, {"member": "CoSi(201), ending in Si that lies 0.37 Å above the next layer, of Si", "note": "This chiral structure can have topological surface states, whose own conduction is left out, so its thin films may be far less resistive than these values suggest. Its values are averaged over the thermal window at 300 K, and aren't the Fermi level's alone. With one lifetime in place of one path, its drift_lost in r²SCAN is 0.16. Its own record has a further doubt.", "r²SCAN": 0.28, "PBEsol": 0.305, "LAK": 0.284}, {"member": "CoSi(210), ending in Co and Si that lies 0.18 Å above the next layer, of Co and Si (cut 1)", "note": "This chiral structure can have topological surface states, whose own conduction is left out, so its thin films may be far less resistive than these values suggest. Its values are averaged over the thermal window at 300 K, and aren't the Fermi level's alone. With one lifetime in place of one path, its drift_lost in r²SCAN is 0.17. Its own record has a further doubt.", "r²SCAN": 0.301, "PBEsol": 0.312, "LAK": 0.31}]}, {"quantity": "one face's added resistivity times the film's thickness, in µΩ cm nm", "methods_and_checks": ["Plane-wave PAW DFT in the DFT code gave the probabilities with which the face reflects each Bloch state at the Fermi level of a half-infinite crystal into each other one. Boltzmann's equation then gave what that costs a current along the face, with the crystal's own band velocities and one mean free path for all states. Nothing is fitted. Each face is flat, and was relaxed in r²SCAN in its smallest repeat. All methods share those structures. Faces and their endings were chosen by their geometry, and not by their energies. drift_lost is 0 for a face that keeps every electron's velocity along it, and 1 for a diffuse one, and it passes 1 where electrons are turned back. One minus it is the specularity that gives a thick film the same resistivity under Fuchs' boundary condition on this crystal's own Fermi surface. That isn't the one that the free-electron formula would fit, nor the share that keeps its wavevector. The added resistivity times the thickness is for one such face on a film that is much thicker than the mean free path, and doesn't depend on that path. Both are means over the current's directions in the face, unless one is named. A point defect's cross-section is the rise in drift_lost over the flat bare face's, times the area for each defect. The atoms are frozen. Left out are roughness on scales beyond the cell, any conduction by surface states or by a covering layer itself, collisions while an electron lingers at the face, and a thin film's own quantised bands. This method missed its lab check. The main method differed from 14 measured rises in resistivity of thin single-crystal films, of 6 elemental metals, by a factor of 1.8 on average (all too low), with a guessed roughness or cover and the other face diffuse. In the one magnet it was over fourfold too low. It differed from 12 measured effects of covering or roughening a face by a factor of 2.0 on average, and on differences between one metal's covers did hardly better than predicting none. Nearly all of those measurements are from one laboratory. No compound has a firm check. Earlier calculations of scattering at faces missed too. For adsorbates in eight small cells, a cutoff of 570 eV, a thicker slab and a denser self-consistent mesh each moved drift_lost by at most 1.5%, four times the summed k-points by at most 3% (but one bare face's by 7%), and a deeper and finer relaxation by at most 6%. Cells 1.5 times as wide moved it by at most 3% for four rough faces and by +13% for an oxidised one, and raised four lone adsorbates' cross-sections by 0 to 23%. A smearing of 0.2 eV can itself change a face's reflections. Quantum wave packets, in tight-binding models fitted to DFT, were run on wide unrelaxed films 4 to 10 nm thick, with a lifetime of 15 fs. Their rise over the bulk's resistivity was the following multiple of this model's for the same finite film: 1.07 to 1.4 for rough Cu(111) and Cu(100), 1.4 to 1.6 for rough Rh(111), 1.6 to 2.4 for rough Mo(100), 0.8 to 0.9 for flat Cu(111), 1.2 to 1.3 for flat Rh(111), and 1.6 to 1.9 for flat Mo(100). On flat Cu(100) they gave a rise of 2 to 4%, where this model gives under 0.5%."], "members": [{"member": "CoSi(100), ending in Co and Si that lies 0.87 Å above the next layer, of Co and Si", "note": "This chiral structure can have topological surface states, whose own conduction is left out, so its thin films may be far less resistive than these values suggest. Its values are averaged over the thermal window at 300 K, and aren't the Fermi level's alone. With one lifetime in place of one path, its drift_lost in r²SCAN is 0.17.", "r²SCAN": 30.02, "PBEsol": 29.68, "LAK": 35.31}, {"member": "CoSi(100), ending in Co and Si that lies 1.32 Å above the next layer, of Co and Si", "note": "This chiral structure can have topological surface states, whose own conduction is left out, so its thin films may be far less resistive than these values suggest. Its values are averaged over the thermal window at 300 K, and aren't the Fermi level's alone. With one lifetime in place of one path, its drift_lost in r²SCAN is 0.21.", "r²SCAN": 33.14, "PBEsol": 32.92, "LAK": 38.9}, {"member": "CoSi(110), ending in Si that lies 0.39 Å above the next layer, of Si", "note": "This chiral structure can have topological surface states, whose own conduction is left out, so its thin films may be far less resistive than these values suggest. Its values are averaged over the thermal window at 300 K, and aren't the Fermi level's alone. With one lifetime in place of one path, its drift_lost in r²SCAN is 0.13.", "r²SCAN": 28.6, "PBEsol": 27.64, "LAK": 32.22}, {"member": "CoSi(110), ending in Si that lies 0.58 Å above the next layer, of Co and Si", "note": "This chiral structure can have topological surface states, whose own conduction is left out, so its thin films may be far less resistive than these values suggest. Its values are averaged over the thermal window at 300 K, and aren't the Fermi level's alone. With one lifetime in place of one path, its drift_lost in r²SCAN is 0.14.", "r²SCAN": 29.25, "PBEsol": 28.35, "LAK": 33.93}, {"member": "CoSi(111), ending in Co that lies 0.71 Å above the next layer, of Si", "note": "This chiral structure can have topological surface states, whose own conduction is left out, so its thin films may be far less resistive than these values suggest. Its values are averaged over the thermal window at 300 K, and aren't the Fermi level's alone. With one lifetime in place of one path, its drift_lost in r²SCAN is 0.23. Its own record has a further doubt.", "r²SCAN": 99.31, "PBEsol": 99.31, "LAK": 109.91}, {"member": "CoSi(111), ending in Si that lies 0.24 Å above the next layer, of Co", "note": "This chiral structure can have topological surface states, whose own conduction is left out, so its thin films may be far less resistive than these values suggest. Its values are averaged over the thermal window at 300 K, and aren't the Fermi level's alone. With one lifetime in place of one path, its drift_lost in r²SCAN is 0.28. Its own record has a further doubt.", "r²SCAN": 110.42, "PBEsol": 106.83, "LAK": 116.45}, {"member": "CoSi(201), ending in Si that lies 0.18 Å above the next layer, of Co"}, {"member": "CoSi(201), ending in Si that lies 0.37 Å above the next layer, of Si", "note": "This chiral structure can have topological surface states, whose own conduction is left out, so its thin films may be far less resistive than these values suggest. Its values are averaged over the thermal window at 300 K, and aren't the Fermi level's alone. With one lifetime in place of one path, its drift_lost in r²SCAN is 0.16. Its own record has a further doubt.", "r²SCAN": 58.24, "PBEsol": 55.94, "LAK": 67.1}, {"member": "CoSi(210), ending in Co and Si that lies 0.18 Å above the next layer, of Co and Si (cut 1)", "note": "This chiral structure can have topological surface states, whose own conduction is left out, so its thin films may be far less resistive than these values suggest. Its values are averaged over the thermal window at 300 K, and aren't the Fermi level's alone. With one lifetime in place of one path, its drift_lost in r²SCAN is 0.17. Its own record has a further doubt.", "r²SCAN": 63.45, "PBEsol": 57.71, "LAK": 74.27}]}]}